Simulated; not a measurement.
{"formula": "FeCo4Ir", "space_group": "P4/mmm", "property": "electric field gradients and quadrupole couplings", "method": {"name": "r²SCAN", "program": "dft", "known_error": "These runs use the DFT code's usual PAW data, as the ground state did."}, "notes": ["The gradients are for atoms at rest. Vzz is the tensor's principal value of largest size. A coupling is the size of eQVzz/h, for the isotope's tabulated quadrupole moment Q (Stone, IAEA, INDC(NDS)-0833, 2021). A site's number counts its element's sites in the structure's order.", "Spin–orbit coupling is left out, which can move the gradients at and beside Ir. In our tests it moved some heavy elements' by next to nothing, and Bi's in Bi₂Se₃ by over half.", "The gradients are those of the magnetic state, whose order, uneven filling of the orbitals or slight distortion can give a site a gradient or an asymmetry that the structure's symmetry forbids. Where it makes a site's atoms differ, the largest is given. An NQR line leaves out the hyperfine field of that order, which would split it.", "The remaining notes are on the crystal's structure and ground state.", "r²SCAN puts the magnetic metals Cr, Fe and Co too low in energy beside many of their compounds, so one that has been made can seem unstable, most of all where that element is among its competing phases.", "The magnetic orders were compared without spin–orbit coupling, which is strong on Ir, and can change which is lowest.", "r²SCAN can give a metal moments that are too large, or that the real one lacks, and can choose the wrong order."], "caution": "Some of these results are doubtful; see the notes after them.", "values": {"sites": {"Fe": {"Vzz_1e21_V_per_m2": -0.13, "asymmetry": 0.0}, "Co1": {"Vzz_1e21_V_per_m2": 1.38, "asymmetry": 0.0, "isotope": "59Co", "quadrupole_coupling_size_MHz": 14.1, "highest_NQR_line_MHz": 3.01}, "Co2": {"Vzz_1e21_V_per_m2": 1.26, "asymmetry": 0.0, "isotope": "59Co", "quadrupole_coupling_size_MHz": 12.8, "highest_NQR_line_MHz": 2.74}, "Ir": {"Vzz_1e21_V_per_m2": 4.65, "asymmetry": 0.0, "Vzz_axis": "along c", "isotope": "191Ir", "quadrupole_coupling_size_MHz": 91.7, "highest_NQR_line_MHz": 45.8}}}, "structure": {"cell": {"a": 2.84, "c": 8.798}, "sites": [["Fe", "1a", 0, 0, 0], ["Co", "2g", 0, 0, 0.3175], ["Co", "2h", 0.5, 0.5, 0.1607], ["Ir", "1d", 0.5, 0.5, 0.5]], "relaxed_in": "r²SCAN", "starting_structure": "a calculated one from the Alexandria database"}, "ground_state": {"method": "r²SCAN", "program": "dft", "energy_above_hull_meV_per_atom": 23, "magnetic_order": "ferromagnetic"}, "notes_on_the_results": {"notes": ["By Löwdin's projections in the DFT code, Ir's d orbitals hold 8.09 electrons, and dxy + dx²−y² − (dxz + dyz)/2 − dz² is −0.06, with z along the axis of Vzz. These counts move charge from anions to cations, so they compare only between sites with like neighbours, and to about 0.03 electron. A positive imbalance makes Vzz more positive, but uneven p orbitals, which aren't counted, often outweigh it.", "The gradient at Ir is less sure than the known error says.", "At Fe, Co1 and Co2, a coarser mesh of k-points may change the gradient by up to a quarter, or by 0.04 × 10²¹ V/m² where it is small.", "The remaining notes are on the crystal's structure and ground state.", "The crystal's relaxation moved far from the starting structure.", "The crystal's relaxation began in space group Pmmm with 6 atoms in the primitive cell, and ended within 0.03 Å of the higher symmetry of space group P4/mmm."]}, "run_times": {"this_property": ["r²SCAN single point with electric field gradients (6 atoms, 5,400 k-points, spin-polarised): 1.9 min on 4 vCPUs (Intel Xeon).", "r²SCAN single point with electric field gradients on a coarser k-mesh as a check (6 atoms, 2,420 k-points, spin-polarised): 3.2 min on 4 vCPUs (Intel Xeon).", "r²SCAN single point (6 atoms, 1,152 k-points, spin-polarised): 45 s on 4 vCPUs (AMD EPYC).", "Together these used 24 vCPU-minutes."]}}